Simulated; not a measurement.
{"series": "Capture at the levels of Cr_Hf in monoclinic HfO₂", "what_changes": "the charge", "about": "These values are gathered from the members' own records, and the series may have further members that aren't given here. A pair of members is compared in the methods that have both. The methods disagree on it if two put it in opposite orders, each by more than any stated margin, and it's otherwise too close to tell if one is within that margin. Signs are counted likewise. A percentage is null where the mean size is within the margin. Agreement between methods doesn't show that they're right.", "quantities": [{"quantity": "the level above the valence band, in eV", "methods_and_checks": ["DFT, in supercells of 120 to 224 sites, with the screened hybrid HSE06, r²SCAN with 1/ε∞ of exact exchange (DD-r²SCAN), the middle-range hybrid HISS and plain r²SCAN. Each has its own band edges and its own curves, along the line between the two charges' minima. A small v is a vacancy. HSE06's levels passed their lab check, missing 55 measured ones, mostly in Si, Ge and GaN, by 0.13 eV on average (10% of the gap), while HISS's and r²SCAN's failed it. HSE06's differences within a host missed by 0.14 eV, nearly their own mean size, its only three in oxides were about 0.4 eV too shallow, and no gate oxide or silicon nitride was checked."], "members": [{"member": "(+2/+1)", "note": "Its own record has further notes. It's outside the gap in r²SCAN.", "HSE06": 0.34, "DD-r²SCAN": 0.82, "HISS": 0.83, "r²SCAN": -0.24}, {"member": "(+1/0)", "HSE06": 0.73, "DD-r²SCAN": 0.89, "HISS": 0.77, "r²SCAN": 0.47}, {"member": "(0/-1)", "HSE06": 1.49, "DD-r²SCAN": 1.64, "HISS": 1.62, "r²SCAN": 1.15}, {"member": "(-1/-2)", "note": "Its own record has further notes.", "HSE06": 4.56, "DD-r²SCAN": 5.04, "HISS": 4.99, "r²SCAN": 4.09}], "agreement": {"margin": 0.03, "all methods": {"on_each_member's_sign": {"agree": 3}, "on_each_pair's_order": {"agree": 5}}, "DD-r²SCAN against HSE06": {"on_each_member's_sign": {"agree": 4, "disagree": 0}, "on_each_pair's_order": {"agree": 6, "disagree": 0}, "mean_difference": 0.318, "mean_absolute_difference_as_percent_of_the_mean_size": 17.8, "mean_absolute_difference_in_changes_between_members_as_percent_of_their_mean_size": 9.8}, "HISS against HSE06": {"on_each_member's_sign": {"agree": 4, "disagree": 0}, "on_each_pair's_order": {"agree": 5}, "mean_difference": 0.273, "mean_absolute_difference_as_percent_of_the_mean_size": 15.3, "mean_absolute_difference_in_changes_between_members_as_percent_of_their_mean_size": 12.3}, "r²SCAN against HSE06": {"on_each_member's_sign": {"agree": 3}, "on_each_pair's_order": {"agree": 6, "disagree": 0}, "mean_difference": -0.412, "mean_absolute_difference_as_percent_of_the_mean_size": 23.2, "mean_absolute_difference_in_changes_between_members_as_percent_of_their_mean_size": 8.1}}}, {"quantity": "the mean of the two charges' relaxation energies, in eV", "methods_and_checks": ["DFT, in supercells of 120 to 224 sites, with the screened hybrid HSE06, r²SCAN with 1/ε∞ of exact exchange (DD-r²SCAN), the middle-range hybrid HISS and plain r²SCAN. Each has its own band edges and its own curves, along the line between the two charges' minima. A small v is a vacancy. These missed their lab check: 20 in HSE06, mostly in GaN, were too large by 0.17 eV on average (53% of their mean), as an offset and not a factor, though changes within a host were good to 28%."], "members": [{"member": "(+2/+1)", "note": "Its own record has further notes. HSE06's, DD-r²SCAN's, HISS's and r²SCAN's rest on an extended curve. In HSE06, DD-r²SCAN, HISS and r²SCAN Cr_Hf(+1) changes its electronic state on the way to the conduction band, probably as its remaining hole hops to the carrier's atom.", "HSE06": 1.08, "DD-r²SCAN": 1.19, "HISS": 1.33}, {"member": "(+1/0)", "note": "DD-r²SCAN's and r²SCAN's rest on an extended curve.", "HSE06": 1.15, "DD-r²SCAN": 1.19, "HISS": 1.26, "r²SCAN": 0.93}, {"member": "(0/-1)", "HSE06": 1.15, "DD-r²SCAN": 1.19, "HISS": 1.25, "r²SCAN": 0.99}, {"member": "(-1/-2)", "note": "Its own record has further notes. In r²SCAN the relaxation energy of Cr_Hf(-2) is from a calculated point that the curves leave out, where the carrier has partly spread.", "HSE06": 1.73, "DD-r²SCAN": 1.79, "HISS": 1.85, "r²SCAN": 1.49}]}, {"quantity": "the classical barrier to capturing an electron, in eV, where the level is in the gap and the curves give one under 2.5", "methods_and_checks": ["DFT, in supercells of 120 to 224 sites, with the screened hybrid HSE06, r²SCAN with 1/ε∞ of exact exchange (DD-r²SCAN), the middle-range hybrid HISS and plain r²SCAN. Each has its own band edges and its own curves, along the line between the two charges' minima. A small v is a vacancy. These missed their lab check: half of 16 in HSE06 were 0.12 to 2.3 eV where the measured activation energy is under 0.09, so a high one doesn't show that the real capture is slow."], "members": [{"member": "(+2/+1)", "note": "Its own record has further notes. HSE06's is over 2.5. In HSE06 Cr_Hf(+1) changes its electronic state on the way to the conduction band, probably as its remaining hole hops to the carrier's atom."}, {"member": "(+1/0)", "note": "HSE06's is over 2.5. r²SCAN's rests on an extended curve."}, {"member": "(0/-1)"}, {"member": "(-1/-2)", "note": "Its own record has further notes. DD-r²SCAN's and r²SCAN's rest on an extended curve.", "HSE06": 0.01, "DD-r²SCAN": 0.01, "HISS": 0.0}]}, {"quantity": "the classical barrier to capturing a hole, in eV, where the level is in the gap and the curves give one under 2.5", "methods_and_checks": ["DFT, in supercells of 120 to 224 sites, with the screened hybrid HSE06, r²SCAN with 1/ε∞ of exact exchange (DD-r²SCAN), the middle-range hybrid HISS and plain r²SCAN. Each has its own band edges and its own curves, along the line between the two charges' minima. A small v is a vacancy. These missed their lab check: half of 16 in HSE06 were 0.12 to 2.3 eV where the measured activation energy is under 0.09, so a high one doesn't show that the real capture is slow."], "members": [{"member": "(+2/+1)", "note": "Its own record has further notes. DD-r²SCAN's rests on an extended curve.", "DD-r²SCAN": 0.03, "HISS": 0.05}, {"member": "(+1/0)", "note": "DD-r²SCAN's, HISS's and r²SCAN's rest on an extended curve.", "HSE06": 0.03, "DD-r²SCAN": 0.01, "HISS": 0.05, "r²SCAN": 0.04}, {"member": "(0/-1)", "note": "r²SCAN's rests on an extended curve.", "HSE06": 0.07, "HISS": 0.07, "r²SCAN": 0.03}, {"member": "(-1/-2)", "note": "Its own record has further notes. HSE06's and r²SCAN's rest on an extended curve."}]}]}